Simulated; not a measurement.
{"formula": "Na3B3O4(OH)4", "space_group": "Cc", "property": "Seebeck coefficient against doping and temperature", "of": {"carriers": "holes"}, "method": {"name": "Boltzmann equation at a constant relaxation time, on r²SCAN's bands with spin–orbit coupling", "program": "The DFT code and BoltzTraP2 26.3.1", "known_error": "In our only tests with gaps over 1 eV in r²SCAN, on three oxides and TiCoSb, whose gaps reach 2.2 eV, it fell short of all 14 measured coefficients, typically by a third."}, "notes": ["BoltzTraP2 interpolated the bands from 114 k-points that symmetry leaves distinct, and misses further points near the edges by about 1 meV.", "Each mass is that of one parabolic band with as many holes and the same conductivity or Seebeck coefficient.", "The values without an axis are for grains of all orientations side by side. In so low a symmetry the axes are the conductivity's principal ones, which are found anew at each doping and temperature.", "While one sign of carrier conducts, the coefficient depends on how the relaxation time changes with energy, and not on its length. The second set of values has scattering in proportion to the density of states, which in doped crystals missed measurements by more, nearly always falling short, and sometimes had the wrong sign.", "Doping only moves the Fermi level in the static crystal's bands, which is crude at 10²¹ per cm³. Phonon drag and polarons are left out, and whether the crystal can be so doped or so heated isn't calculated.", "The remaining notes are on the crystal's structure and ground state.", "The gap in r²SCAN is typically 20 to 30% too narrow, by our tests."], "caution": "Some of these results are doubtful; see the notes after them.", "values": {"net_doping_per_cm3": [1e+18, 1e+19, 1e+20, 1e+21], "seebeck_coefficient_microvolt_per_K": {"300 K": [785, 587, 388, 190], "600 K": [827, 629, 430, 230], "900 K": [849, 650, 452, 252]}, "seebeck_coefficient_with_scattering_by_density_of_states_microvolt_per_K": {"300 K": [751, 553, 356, 167], "600 K": [814, 615, 417, 218], "900 K": [843, 645, 446, 247]}, "seebeck_coefficient_by_axis_microvolt_per_K": {"best conducting": {"300 K": [774, 575, 377, 178], "600 K": [825, 627, 428, 230], "900 K": [852, 653, 455, 256]}, "second": {"300 K": [771, 573, 374, 173], "600 K": [810, 612, 413, 212], "900 K": [836, 637, 439, 257]}, "third": {"300 K": [849, 651, 452, 249], "600 K": [852, 653, 454, 250], "900 K": [857, 659, 460, 238]}}, "conductivity_over_relaxation_time_1e18_per_ohm_m_s": {"300 K": [0.0019, 0.019, 0.19, 1.7], "600 K": [0.0011, 0.011, 0.11, 1.0], "900 K": [0.00074, 0.0074, 0.073, 0.69]}, "conductivity_over_relaxation_time_by_axis_1e18_per_ohm_m_s": {"best conducting": {"300 K": [0.003, 0.03, 0.3, 2.6], "600 K": [0.0016, 0.016, 0.16, 1.5], "900 K": [0.0011, 0.011, 0.11, 1.0]}, "second": {"300 K": [0.0018, 0.018, 0.18, 1.6], "600 K": [0.0009, 0.009, 0.089, 0.81], "900 K": [0.00056, 0.0056, 0.056, 0.53]}, "third": {"300 K": [0.00096, 0.0096, 0.096, 0.96], "600 K": [0.00077, 0.0077, 0.077, 0.73], "900 K": [0.00056, 0.0056, 0.056, 0.52]}}, "fermi_level_below_the_valence_band_top_eV": {"300 K": [-0.19, -0.13, -0.07, 0.0], "600 K": [-0.43, -0.31, -0.19, -0.07], "900 K": [-0.68, -0.5, -0.32, -0.14]}, "conductivity_mass_in_electron_masses": {"300 K": [15, 15, 15, 16], "600 K": [26, 26, 26, 28], "900 K": [38, 38, 39, 41]}, "seebeck_mass_in_electron_masses": {"300 K": [9.6, 9.6, 9.5, 8.8], "600 K": [6.6, 6.6, 6.6, 6.2], "900 K": [5.2, 5.2, 5.2, 4.9]}, "highest_power_factor_over_relaxation_time_1e10_W_per_m_K2_s": {"300 K": 6.2, "600 K": 5.3, "900 K": 4.4}, "doping_at_that_power_factor_per_cm3": {"300 K": 1e+21, "600 K": 1e+21, "900 K": 1e+21}, "seebeck_coefficient_at_that_power_factor_microvolt_per_K": {"300 K": 193, "600 K": 230, "900 K": 252}, "gap_of_these_bands_eV": 5.48}, "structure": {"cell": {"a": 12.804, "b": 7.696, "c": 6.932, "beta": 98.44}, "sites": [["Na", "4a", 0, 0.0122, 0], ["Na", "4a", 0.09, 0.4079, 0.4232], ["Na", "4a", 0.3447, 0.0905, 0.5342], ["H", "4a", 0.0459, 0.2728, 0.8571], ["H", "4a", 0.1473, 0.0405, 0.3159], ["H", "4a", 0.206, 0.2256, 0.8372], ["H", "4a", 0.3812, 0.2492, 0.8915], ["B", "4a", 0.1977, 0.2181, 0.1355], ["B", "4a", 0.2868, 0.4874, 0.6909], ["B", "4a", 0.3973, 0.2387, 0.1906], ["O", "4a", 0.1187, 0.1465, 0.2502], ["O", "4a", 0.1616, 0.1682, 0.9273], ["O", "4a", 0.1956, 0.4109, 0.1528], ["O", "4a", 0.2811, 0.3139, 0.7], ["O", "4a", 0.3003, 0.1469, 0.2062], ["O", "4a", 0.3846, 0.4294, 0.2186], ["O", "4a", 0.4352, 0.2119, 1.0004], ["O", "4a", 0.4769, 0.1684, 0.3455]], "relaxed_in": "r²SCAN", "starting_structure": "a measured one from the Crystallography Open Database"}, "ground_state": {"method": "r²SCAN", "program": "dft", "energy_above_hull_meV_per_atom": 1, "magnetic_order": "none"}, "notes_on_the_results": {"notes": ["The holes are so heavy that they may hop rather than move in bands, which the calculation assumes.", "The bands have a gap of 5.48 eV, against a gap of 5.48 eV without spin–orbit coupling.", "Within 0.3 eV of their top, the valence bands have maxima at a point near k = (0, 0.4, 0) (2 valleys), at the zone-boundary point k = (0.5, 0.5, −0.5) (one valley, 0.05 eV lower), at the zone-boundary point k = (0.5, 0.5, −0.5) (2 valleys, 0.11 eV lower) and at the zone-boundary point k = (1, 0, −0.5) (one valley, 0.16 eV lower). Here k is in the reciprocal axes of the conventional cell. Valleys with a barrier of under 15 meV between them count as one.", "The highest power factor is sought among the dopings of 10¹⁷ to 10²¹ per cm³ that give the coefficient the carriers' own sign, and leave the Fermi level within 0.5 eV of the gap. At 600 and 900 K it is still rising at one of those limits."]}, "run_times": {"this_property": ["r²SCAN+SOC single point with band energies, 3 runs (36 atoms, 30 k-points): from 44 s (bands at 32 k-points) to 79 s (bands at 40 k-points) on 16 vCPUs (Intel Xeon), summing to 3.4 min.", "BoltzTraP2, band interpolation and Boltzmann transport (36 atoms, 26 bands, 114 irreducible k-points): 6 s on 4 vCPUs (Intel Xeon).", "BoltzTraP2, band interpolation and search for valleys (36 atoms, 26 bands, 114 irreducible k-points): 2 s on 4 vCPUs (Intel Xeon).", "Together these used 54 vCPU-minutes."]}}